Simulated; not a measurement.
{"material": "ZrGe₂ on Ga₂AsP(110)", "family": "semiconductors under one contact", "design": {"semiconductor": "Ga2AsP", "face": "(110)", "contact": "ZrGe2"}, "name": "ZrGe₂ on Ga₂AsP(110)", "semiconductor": "Ga2AsP", "semiconductor_face": "(110)", "contact": "ZrGe2", "contact_structure": "C49", "contact_space_group": "Cmcm", "spin": "none, so any magnetic order is left out", "terminating_element": null, "segregated_element": null, "method": "Periodic cells of alternating semiconductor and contact, each with two interfaces and its own orientation of the contact, which takes the strain. The learned potential PET-MAD chose each cell's endings and arrangement. Our DFT code then relaxed all but the semiconductor's middle in r²SCAN (PAW, 480 eV). A barrier joins r²SCAN's Fermi level to the bulk's HSE06 band edges through the electrostatic potential in that middle, with spin–orbit coupling in the valence edge. It and the interface energy are means of the cell's two interfaces. The interface energy is against the bulk semiconductor and the strained contact, whose strain energy is the learned potential's, at the chemical potentials given, which are in the middle of any range that is left free, and against the pure element for any added atoms. That with no reservoir has each cell at the potentials that favour it least, of those that the two crystals allow with the difference between the two mixed elements held as given. A relaxation has settled once its forces are under 0.12 eV/Å and the next step promises under 0.03 eV, or once they are under 0.35 eV/Å and two steps have gained under 0.03 eV.", "check_against_measurements": {"summary": "The calculated electron barriers were compared with 84 published values, for cleanly laid metals and a few silicides on 16 semiconductors, and their difference between two semiconductors under one contact was 0.42 eV off (root mean square), or 0.38 eV without two partly finished cases. Diamond, SiC, GaN and ZnO were then set aside, as their barriers had been 0.6 to 1.2 eV off in separate checks of changing the contact, and on the other eleven it was 0.30 eV off, against 0.58 eV for predicting none, with barriers that were 0.16 eV too low on average, and nearly 0.4 eV on ZnS, ZnTe and CdTe. The difference between two contacts on one III–V crystal was worse than predicting none, and so was that between two nitrides or other such compounds on Si or Ge. On Ge, counting a later comparison, six of the seven contacts that were calculated under 0.35 eV measure 0.49 to 0.60. The ordered alloys, InAs, GaSb, AlSb, AlP, BP, BAs, BeTe, CdSe, the polar faces of CdS, compound contacts on any of these but Si and Ge, hole barriers, interface energies and the effect of changing the face are unchecked.", "properties": {"electron barrier": {"bar": "missed, with an error in a change of 0.42 eV, against a bar of 0.40 and 1.50 for predicting no change, once two partly finished cases are counted", "least_change_taken_as_resolved": "0.45 eV"}}, "failed": {"a barrier's change between two contacts on one III–V crystal": "an error in a change of 0.22 eV, against a bar of 0.40 and 0.17 for predicting no change", "a barrier's change between two nitrides or other such compounds on Si or Ge": "an error in a change of 0.36 eV, against a bar of 0.40 and 0.26 for predicting no change"}}, "notes": ["arsenic's chemical potential is against its layers as r²SCAN relaxed them, which lie much further apart than in grey arsenic", "every interface is clean and at 0 K; the search lets the outer 3 to 4 Å of each crystal mix, which for a reactive metal can take up most or all of the contact, as that may be only 11 Å thick", "the search is short and can miss the lowest arrangement, and the barriers have no image lowering or band bending", "the k-mesh is shifted to leave out the zone's centre, so states at a band's very edge aren't sampled; a negative barrier means that the Fermi level lies in the band, and its size is rough", "VASP supplied the band edges' small steps from the k-mesh to the true extrema, and the spin–orbit shift", "the two mixed elements' chemical potentials differ as the energies of formation of GaAs and GaP do, or as nearly as the contact allows", "Ga₂AsP is an ordered crystal, which stands for the alloy with equal parts"], "caution": "Some of these results are doubtful; see the notes after them.", "electron_barrier_eV": 1.0, "hole_barrier_eV": 0.81, "hse06_band_gap_eV": 1.81, "interface_energy_J_per_m2": 0.57, "interface_energy_with_no_reservoir_J_per_m2": 1.23, "values_are": "means over the cells", "cells_without_a_result": 0, "barrier_standard_error_eV": 0.07, "barrier_standard_error_is": "from the 0.14 eV by which such a contact's cells usually scatter", "chemical_potentials_against_the_elements_eV": {"Ga": -0.44, "As": -0.44, "P": -0.59, "Zr": -0.94, "Ge": -0.47}, "cells": [{"contact_face": "(010)", "contact_strains_percent": [3.1, -1.7], "area_angstrom2": 87.4, "formula": "As28Ga51Ge60P25Zr37", "electron_barrier_eV": 0.99, "hole_barrier_eV": 0.81, "interface_energy_J_per_m2": 0.48, "rough_electron_barriers_at_the_semiconductors_upper_and_lower_faces_from_the_field_in_its_middle_eV": [0.9, 1.09], "k_mesh": [4, 2, 1], "largest_force_eV_per_angstrom": 0.056, "relaxation_settled": true, "thickest_mixed_layer_angstrom": 1.6, "contact_atoms": 97, "contact_atoms_over_3.6_angstrom_from_the_semiconductors": 72, "structure_from_the_learned_potential": {"lattice_angstrom": [[7.861, 0.0, 0.0], [0.0, 11.122, 0.0], [-0.012, -3.508, 46.646]], "species": ["Zr", "Zr", "Zr", "Zr", "Zr", "Zr", "Ge", "Ge", "Ge", "Ge", "Ge", "Ge", "Ge", "Ge", "Ge", "Ge", "Zr", "Zr", "Zr", "Zr", "Ge", "Ge", "Zr", "Zr", "As", "As", "Ga", "Ga", "As", "As", "Ga", "Ga", "P", "P", "Ga", "Ga", "P", "P", "Ga", "Ga", "Ga", "Ga", "Ga", "Ga", "As", "As", "As", "As", "Ga", "P", "Ga", "P", "Ga", "P", "Ga", "P", "As", "Ga", "As", "Ga", "As", "Ga", "As", "Ga", "Ga", "P", "Ga", "P", "Ga", "P", "Ga", "P", "As", "Ga", "As", "Ga", "As", "Ga", "As", "Ga", "Ga", "P", "Ga", "P", "Ga", "P", "Ga", "P", "As", "Ga", "As", "Ga", "As", "Ga", "As", "Ga", "Ga", "P", "Ga", "P", "Ga", "P", "Ga", "P", "As", "As", "As", "As", "Ga", "Ga", "Ga", "Ga", "Ga", "Ga", "P", "P", "P", "Ga", "Ga", "P", "Zr", "Ga", "Ga", "Ga", "As", "As", "As", "As", "P", "Ge", "Zr", "Zr", "Zr", "Zr", "Zr", "Zr", "Ge", "Ge", "Ge", "Ge", "Ge", "Ge", "Ge", "Ge", "Ge", "Ge", "Ge", "Zr", "Zr", "Zr", "Zr", "Zr", "Zr", "Ge", "Ge", "Ge", "Ge", "Ge", "Ge", "Ge", "Ge", "Ge", "Ge", "Ge", "Ge", "Zr", "Zr", "Zr", "Zr", "Zr", "Zr", "Ge", "Ge", "Ge", "Ge", "Ge", "Ge", "Ge", "Ge", "Ge", "Ge", "Ge", "Ge", "Zr", "Zr", "Zr", "Zr", "Zr", "Zr", "Ge", "Ge", "Ge", "Ge", "Ge", "Ge", "Ge", "Ge", "Ge", "Ge", "Ge", "Ge"], "cartesian_positions_angstrom": [[3.942, 6.88, -17.318], [0.012, 6.88, -17.318], [3.94, 3.172, -17.285], [0.01, 3.172, -17.285], [0.011, 10.545, -17.213], [3.941, 10.545, -17.213], [5.906, 1.316, -16.533], [1.976, 1.316, -16.532], [5.908, 5.105, -16.47], [1.978, 5.105, -16.469], [5.908, 8.588, -16.296], [1.977, 8.588, -16.295], [5.911, 3.169, -14.774], [1.98, 3.169, -14.773], [1.979, 10.659, -14.755], [5.909, 10.659, -14.756], [3.944, 5.082, -14.373], [0.014, 5.082, -14.373], [3.943, 8.781, -14.148], [7.873, 8.781, -14.148], [5.908, 6.94, -13.958], [1.978, 6.94, -13.958], [3.947, 1.365, -13.915], [0.016, 1.365, -13.915], [7.871, 3.926, -11.925], [3.94, 3.926, -11.925], [5.907, 2.358, -11.811], [1.976, 2.358, -11.811], [3.944, 10.269, -11.861], [7.874, 10.269, -11.861], [1.979, 8.657, -11.808], [5.91, 8.657, -11.808], [1.972, 6.998, -10.02], [5.902, 6.998, -10.02], [3.937, 5.577, -10.005], [7.867, 5.577, -10.005], [5.901, 1.394, -9.65], [1.97, 1.394, -9.65], [7.866, 11.232, -9.607], [3.935, 11.232, -9.607], [1.97, 8.206, -7.909], [5.9, 8.206, -7.909], [5.901, 2.822, -7.804], [1.971, 2.822, -7.804], [3.936, 4.256, -7.914], [0.005, 4.256, -7.914], [0.005, 9.63, -7.827], [3.935, 9.63, -7.827], [7.863, 0.036, -5.896], [5.897, 6.94, -5.899], [7.863, 5.614, -5.896], [5.897, 1.4, -5.894], [3.932, 0.036, -5.896], [1.967, 6.94, -5.898], [3.932, 5.614, -5.896], [1.967, 1.4, -5.895], [7.861, 9.732, -3.931], [5.896, 8.293, -3.931], [7.861, 4.171, -3.931], [5.896, 2.732, -3.931], [3.93, 9.732, -3.931], [1.965, 8.293, -3.931], [3.93, 4.171, -3.931], [1.965, 2.732, -3.931], [7.861, 0.049, -1.965], [5.896, 6.951, -1.965], [7.861, 5.61, -1.965], [5.896, 1.39, -1.965], [3.93, 0.049, -1.965], [1.965, 6.951, -1.965], [3.93, 5.61, -1.965], [1.965, 1.39, -1.965], [7.861, 9.732, 0.0], [5.896, 8.293, 0.0], [7.861, 4.171, 0.0], [5.896, 2.732, 0.0], [3.93, 9.732, 0.0], [1.965, 8.293, 0.0], [3.93, 4.171, 0.0], [1.965, 2.732, 0.0], [7.861, 0.049, 1.965], [5.896, 6.951, 1.965], [7.861, 5.61, 1.965], [5.896, 1.39, 1.965], [3.93, 0.049, 1.965], [1.965, 6.951, 1.965], [3.93, 5.61, 1.965], [1.965, 1.39, 1.965], [7.861, 9.732, 3.931], [5.896, 8.293, 3.931], [7.861, 4.171, 3.931], [5.896, 2.732, 3.931], [3.93, 9.732, 3.931], [1.965, 8.293, 3.931], [3.93, 4.171, 3.931], [1.965, 2.732, 3.931], [7.846, 0.047, 5.896], [5.892, 6.93, 5.879], [7.863, 5.59, 5.907], [5.892, 1.394, 5.913], [3.936, 0.047, 5.896], [1.962, 6.956, 5.903], [3.921, 5.591, 5.906], [1.961, 1.364, 5.848], [3.92, 4.095, 7.879], [7.865, 4.095, 7.881], [7.829, 9.776, 7.888], [3.95, 9.775, 7.888], [5.889, 8.335, 7.777], [1.958, 8.375, 7.816], [1.962, 2.625, 7.827], [5.893, 2.665, 7.93], [3.932, 5.718, 9.68], [7.839, 5.718, 9.683], [5.887, 7.011, 9.706], [1.956, 7.005, 9.727], [1.957, 1.303, 9.803], [3.953, 11.101, 9.954], [7.821, 11.102, 9.953], [5.887, 1.462, 10.031], [1.956, 3.28, 11.487], [5.888, 3.133, 11.893], [1.96, 8.035, 11.88], [5.89, 8.004, 11.882], [7.845, 9.59, 11.965], [3.936, 9.59, 11.966], [4.012, 4.881, 12.027], [7.76, 4.884, 12.029], [1.96, 1.417, 13.087], [5.888, 1.502, 13.976], [3.946, 7.069, 14.01], [7.833, 7.07, 14.01], [3.853, 3.285, 14.292], [0.064, 3.286, 14.294], [0.057, 10.826, 14.402], [3.864, 10.826, 14.403], [5.89, 8.945, 14.807], [5.889, 5.205, 14.822], [1.959, 5.242, 14.828], [1.96, 8.88, 14.844], [1.958, 1.53, 15.406], [5.894, 3.189, 16.378], [5.894, 10.867, 16.505], [5.894, 7.066, 16.528], [1.963, 7.062, 16.633], [1.963, 3.494, 16.823], [1.964, 10.65, 16.816], [7.784, 5.218, 17.372], [4.002, 5.219, 17.373], [3.994, 8.898, 17.406], [7.793, 8.899, 17.406], [3.934, 1.503, 17.484], [7.851, 1.502, 17.486], [1.962, 1.498, 19.617], [5.892, 1.498, 19.616], [1.962, 5.219, 19.57], [5.892, 5.197, 19.568], [1.962, 8.902, 19.581], [5.893, 8.913, 19.59], [-0.016, 10.752, 19.623], [3.944, 10.753, 19.622], [-0.018, 3.368, 19.61], [3.946, 3.368, 19.609], [-0.016, 7.054, 19.588], [3.944, 7.054, 19.588], [1.962, 10.756, 21.788], [5.892, 10.759, 21.805], [1.962, 3.366, 21.779], [5.892, 3.361, 21.801], [1.962, 7.058, 21.769], [5.892, 7.056, 21.785], [0.001, 1.498, 22.522], [3.925, 1.499, 22.523], [-0.002, 5.214, 22.519], [3.928, 5.213, 22.52], [-0.002, 8.905, 22.527], [3.927, 8.905, 22.527], [0.001, 10.76, 24.286], [3.931, 10.76, 24.286], [0.001, 3.358, 24.279], [3.931, 3.358, 24.279], [0.001, 7.059, 24.293], [3.931, 7.059, 24.293], [5.896, 1.498, 25.004], [1.965, 1.498, 25.001], [5.896, 5.213, 25.02], [1.965, 5.212, 25.017], [5.896, 8.904, 25.028], [1.965, 8.904, 25.025], [0.0, 1.501, 27.177], [3.93, 1.501, 27.177], [0.001, 5.212, 27.207], [3.931, 5.212, 27.207], [0.0, 8.902, 27.204], [3.93, 8.902, 27.204], [5.897, 10.774, 27.204], [1.967, 10.774, 27.203], [5.897, 3.354, 27.197], [1.967, 3.354, 27.196], [5.897, 7.044, 27.248], [1.967, 7.043, 27.247]]}, "structure_relaxed_in_r2scan": {"lattice_angstrom": [[7.861, 0.0, 0.0], [0.0, 11.122, 0.0], [-0.012, -3.521, 46.669]], "species": ["Zr", "Zr", "Zr", "Zr", "Zr", "Zr", "Ge", "Ge", "Ge", "Ge", "Ge", "Ge", "Ge", "Ge", "Ge", "Ge", "Zr", "Zr", "Zr", "Zr", "Ge", "Ge", "Zr", "Zr", "As", "As", "Ga", "Ga", "As", "As", "Ga", "Ga", "P", "P", "Ga", "Ga", "P", "P", "Ga", "Ga", "Ga", "Ga", "Ga", "Ga", "As", "As", "As", "As", "Ga", "P", "Ga", "P", "Ga", "P", "Ga", "P", "As", "Ga", "As", "Ga", "As", "Ga", "As", "Ga", "Ga", "P", "Ga", "P", "Ga", "P", "Ga", "P", "As", "Ga", "As", "Ga", "As", "Ga", "As", "Ga", "Ga", "P", "Ga", "P", "Ga", "P", "Ga", "P", "As", "Ga", "As", "Ga", "As", "Ga", "As", "Ga", "Ga", "P", "Ga", "P", "Ga", "P", "Ga", "P", "As", "As", "As", "As", "Ga", "Ga", "Ga", "Ga", "Ga", "Ga", "P", "P", "P", "Ga", "Ga", "P", "Zr", "Ga", "Ga", "Ga", "As", "As", "As", "As", "P", "Ge", "Zr", "Zr", "Zr", "Zr", "Zr", "Zr", "Ge", "Ge", "Ge", "Ge", "Ge", "Ge", "Ge", "Ge", "Ge", "Ge", "Ge", "Zr", "Zr", "Zr", "Zr", "Zr", "Zr", "Ge", "Ge", "Ge", "Ge", "Ge", "Ge", "Ge", "Ge", "Ge", "Ge", "Ge", "Ge", "Zr", "Zr", "Zr", "Zr", "Zr", "Zr", "Ge", "Ge", "Ge", "Ge", "Ge", "Ge", "Ge", "Ge", "Ge", "Ge", "Ge", "Ge", "Zr", "Zr", "Zr", "Zr", "Zr", "Zr", "Ge", "Ge", "Ge", "Ge", "Ge", "Ge", "Ge", "Ge", "Ge", "Ge", "Ge", "Ge"], "cartesian_positions_angstrom": [[3.94, 6.875, -17.328], [0.01, 6.875, -17.328], [3.94, 3.189, -17.286], [0.01, 3.189, -17.286], [0.01, 10.576, -17.22], [3.94, 10.576, -17.22], [5.905, 1.348, -16.53], [1.975, 1.348, -16.529], [5.905, 5.126, -16.44], [1.975, 5.126, -16.44], [5.905, 8.595, -16.33], [1.975, 8.595, -16.329], [5.905, 3.182, -14.742], [1.975, 3.182, -14.741], [1.975, 10.668, -14.759], [5.905, 10.668, -14.759], [3.94, 5.101, -14.324], [0.009, 5.101, -14.324], [3.94, 8.793, -14.181], [7.87, 8.793, -14.181], [5.905, 6.939, -13.924], [1.975, 6.939, -13.923], [3.94, 1.35, -13.896], [0.01, 1.35, -13.896], [7.869, 3.906, -11.899], [3.938, 3.906, -11.899], [5.904, 2.343, -11.777], [1.973, 2.343, -11.777], [3.939, 10.307, -11.88], [7.869, 10.307, -11.88], [1.974, 8.68, -11.826], [5.904, 8.681, -11.826], [1.972, 7.028, -10.03], [5.902, 7.028, -10.03], [3.937, 5.609, -10.034], [7.867, 5.609, -10.034], [5.902, 1.363, -9.63], [1.972, 1.363, -9.63], [7.867, 11.203, -9.6], [3.937, 11.203, -9.6], [1.97, 8.196, -7.907], [5.9, 8.196, -7.908], [5.9, 2.825, -7.816], [1.97, 2.825, -7.816], [3.935, 4.266, -7.93], [0.004, 4.266, -7.93], [0.005, 9.62, -7.809], [3.935, 9.62, -7.809], [7.864, 0.045, -5.9], [5.898, 6.933, -5.89], [7.864, 5.611, -5.904], [5.898, 1.407, -5.894], [3.933, 0.045, -5.9], [1.968, 6.933, -5.89], [3.933, 5.611, -5.904], [1.968, 1.408, -5.894], [7.861, 9.732, -3.931], [5.896, 8.293, -3.931], [7.861, 4.171, -3.931], [5.896, 2.732, -3.931], [3.93, 9.732, -3.931], [1.965, 8.293, -3.931], [3.93, 4.171, -3.931], [1.965, 2.732, -3.931], [7.861, 0.049, -1.965], [5.896, 6.951, -1.965], [7.861, 5.61, -1.965], [5.896, 1.39, -1.965], [3.93, 0.049, -1.965], [1.965, 6.951, -1.965], [3.93, 5.61, -1.965], [1.965, 1.39, -1.965], [7.861, 9.732, 0.0], [5.896, 8.293, 0.0], [7.861, 4.171, 0.0], [5.896, 2.732, 0.0], [3.93, 9.732, 0.0], [1.965, 8.293, 0.0], [3.93, 4.171, 0.0], [1.965, 2.732, 0.0], [7.861, 0.049, 1.965], [5.896, 6.951, 1.965], [7.861, 5.61, 1.965], [5.896, 1.39, 1.965], [3.93, 0.049, 1.965], [1.965, 6.951, 1.965], [3.93, 5.61, 1.965], [1.965, 1.39, 1.965], [7.861, 9.732, 3.931], [5.896, 8.293, 3.931], [7.861, 4.171, 3.931], [5.896, 2.732, 3.931], [3.93, 9.732, 3.931], [1.965, 8.293, 3.931], [3.93, 4.171, 3.931], [1.965, 2.732, 3.931], [7.844, 0.045, 5.897], [5.894, 6.939, 5.882], [7.863, 5.597, 5.908], [5.894, 1.394, 5.912], [3.945, 0.045, 5.897], [1.964, 6.963, 5.904], [3.926, 5.597, 5.908], [1.964, 1.35, 5.832], [3.916, 4.085, 7.861], [7.871, 4.085, 7.861], [7.83, 9.785, 7.897], [3.957, 9.785, 7.898], [5.893, 8.33, 7.792], [1.963, 8.381, 7.825], [1.963, 2.611, 7.8], [5.894, 2.659, 7.938], [3.923, 5.687, 9.675], [7.862, 5.687, 9.676], [5.892, 6.972, 9.702], [1.962, 6.988, 9.711], [1.962, 1.302, 9.763], [3.964, 11.121, 9.974], [7.821, 11.121, 9.974], [5.893, 1.49, 10.053], [1.961, 3.287, 11.443], [5.892, 3.181, 11.906], [1.962, 8.012, 11.863], [5.892, 8.027, 11.851], [7.857, 9.58, 11.955], [3.927, 9.58, 11.955], [3.993, 4.901, 12.041], [7.79, 4.901, 12.041], [1.962, 1.435, 13.032], [5.892, 1.465, 13.906], [3.962, 7.051, 14.009], [7.822, 7.051, 14.009], [3.852, 3.298, 14.286], [0.071, 3.298, 14.286], [0.06, 10.825, 14.401], [3.864, 10.825, 14.401], [5.892, 8.933, 14.81], [5.892, 5.193, 14.795], [1.962, 5.244, 14.883], [1.962, 8.865, 14.849], [1.962, 1.543, 15.384], [5.892, 3.216, 16.437], [5.892, 10.89, 16.485], [5.893, 7.076, 16.523], [1.962, 7.08, 16.693], [1.962, 3.465, 16.874], [1.962, 10.678, 16.815], [7.792, 5.219, 17.39], [3.994, 5.219, 17.39], [3.98, 8.909, 17.428], [7.805, 8.909, 17.428], [3.924, 1.504, 17.502], [7.861, 1.504, 17.502], [1.962, 1.507, 19.62], [5.893, 1.507, 19.622], [1.962, 5.223, 19.59], [5.893, 5.211, 19.579], [1.962, 8.913, 19.604], [5.893, 8.924, 19.595], [-0.015, 10.751, 19.637], [3.94, 10.752, 19.637], [-0.022, 3.384, 19.628], [3.947, 3.384, 19.628], [-0.008, 7.07, 19.603], [3.933, 7.07, 19.603], [1.963, 10.764, 21.81], [5.893, 10.763, 21.825], [1.963, 3.373, 21.805], [5.893, 3.372, 21.824], [1.963, 7.062, 21.796], [5.893, 7.064, 21.803], [-0.001, 1.506, 22.544], [3.926, 1.506, 22.544], [-0.001, 5.219, 22.541], [3.926, 5.219, 22.541], [-0.002, 8.912, 22.544], [3.927, 8.912, 22.544], [-0.002, 10.766, 24.31], [3.928, 10.766, 24.31], [-0.002, 3.366, 24.314], [3.927, 3.366, 24.314], [-0.003, 7.067, 24.316], [3.929, 7.067, 24.316], [5.893, 1.5, 25.009], [1.963, 1.5, 25.009], [5.893, 5.222, 25.031], [1.963, 5.222, 25.029], [5.893, 8.913, 25.039], [1.963, 8.912, 25.037], [-0.003, 1.494, 27.189], [3.929, 1.494, 27.189], [-0.001, 5.229, 27.23], [3.927, 5.229, 27.23], [-0.002, 8.909, 27.237], [3.928, 8.909, 27.237], [5.893, 10.781, 27.225], [1.963, 10.782, 27.225], [5.893, 3.358, 27.219], [1.963, 3.357, 27.219], [5.893, 7.057, 27.259], [1.963, 7.058, 27.259]]}}, {"contact_face": "(010)", "contact_strains_percent": [4.2, -2.7], "area_angstrom2": 87.4, "formula": "As28Ga56Ge60P30Zr36", "electron_barrier_eV": 0.96, "hole_barrier_eV": 0.85, "interface_energy_J_per_m2": 0.48, "k_mesh": [4, 2, 1], "largest_force_eV_per_angstrom": 0.07, "relaxation_settled": true, "thickest_mixed_layer_angstrom": 0.6, "contact_atoms": 96, "contact_atoms_over_3.6_angstrom_from_the_semiconductors": 71, "structure_from_the_learned_potential": {"lattice_angstrom": [[7.861, 0.0, 0.0], [0.0, 11.122, 0.0], [-0.006, 2.701, 48.695]], "species": ["Zr", "Zr", "Zr", "Zr", "Zr", "Zr", "Ge", "Ge", "Ge", "Ge", "Ge", "Ge", "Ge", "Ge", "Ge", "Ge", "Ge", "Zr", "Zr", "Zr", "Zr", "Zr", "Zr", "P", "Ge", "P", "P", "P", "P", "Ga", "Ga", "Ga", "Ga", "Ga", "Ga", "As", "As", "Ga", "As", "Ga", "As", "P", "P", "P", "P", "Ga", "Ga", "Ga", "Ga", "Ga", "Ga", "Ga", "Ga", "As", "As", "As", "As", "Ga", "P", "Ga", "P", "Ga", "P", "Ga", "P", "As", "Ga", "As", "Ga", "As", "Ga", "As", "Ga", "Ga", "P", "Ga", "P", "Ga", "P", "Ga", "P", "As", "Ga", "As", "Ga", "As", "Ga", "As", "Ga", "Ga", "P", "Ga", "P", "Ga", "P", "Ga", "P", "As", "Ga", "As", "Ga", "As", "Ga", "As", "Ga", "Ga", "P", "Ga", "P", "Ga", "P", "Ga", "P", "As", "As", "As", "As", "Ga", "Ga", "Ga", "Ga", "Ga", "Ga", "P", "P", "Ga", "Ga", "P", "P", "Ga", "Ga", "Ga", "Ga", "As", "As", "As", "As", "P", "Ge", "Zr", "Zr", "Zr", "Zr", "Zr", "Zr", "Ge", "Ge", "Ge", "Ge", "Ge", "Ge", "Ge", "Ge", "Ge", "Ge", "Ge", "Zr", "Zr", "Zr", "Zr", "Zr", "Zr", "Ge", "Ge", "Ge", "Ge", "Ge", "Ge", "Ge", "Ge", "Ge", "Ge", "Ge", "Ge", "Zr", "Zr", "Zr", "Zr", "Zr", "Zr", "Ge", "Ge", "Ge", "Ge", "Ge", "Ge", "Ge", "Ge", "Ge", "Ge", "Ge", "Ge", "Zr", "Zr", "Zr", "Zr", "Zr", "Zr", "Ge", "Ge", "Ge", "Ge", "Ge", "Ge", "Ge", "Ge", "Ge", "Ge", "Ge", "Ge"], "cartesian_positions_angstrom": [[3.939, 2.431, -19.378], [3.938, 6.17, -19.361], [0.012, 2.372, -19.35], [0.008, 6.24, -19.346], [3.94, 9.85, -19.278], [0.01, 9.843, -19.275], [6.115, 4.304, -18.528], [1.768, 4.306, -18.528], [5.886, 0.567, -18.468], [1.998, 0.567, -18.468], [2.004, 8.016, -18.396], [5.877, 8.016, -18.395], [3.943, 4.295, -17.328], [0.016, 0.578, -16.775], [3.947, 0.564, -16.711], [0.013, 7.952, -16.721], [3.943, 7.976, -16.619], [5.946, 2.54, -16.249], [1.945, 2.543, -16.249], [1.967, 5.987, -16.208], [5.919, 5.985, -16.207], [5.931, 9.829, -15.921], [1.963, 9.83, -15.919], [0.012, 4.302, -15.535], [3.943, 3.997, -14.904], [5.917, 1.21, -13.905], [1.962, 1.21, -13.906], [5.973, 7.414, -13.876], [1.915, 7.414, -13.876], [0.011, 10.88, -13.854], [3.942, 10.91, -13.843], [0.013, 5.851, -13.689], [3.944, 6.136, -13.67], [5.907, 2.68, -11.941], [1.974, 2.678, -11.941], [3.94, 4.219, -11.933], [7.872, 4.176, -11.88], [1.954, 8.36, -11.656], [3.939, 9.732, -11.708], [5.924, 8.359, -11.657], [7.869, 9.768, -11.687], [1.978, 1.45, -9.864], [5.894, 1.451, -9.865], [5.904, 6.886, -9.816], [1.97, 6.885, -9.815], [0.006, 5.538, -9.834], [3.937, 5.548, -9.838], [3.937, 11.22, -9.805], [7.867, 11.242, -9.789], [1.97, 8.293, -7.872], [5.902, 8.293, -7.872], [1.972, 2.738, -7.863], [5.899, 2.738, -7.862], [3.936, 9.737, -7.87], [0.005, 9.741, -7.867], [3.935, 4.162, -7.852], [0.004, 4.16, -7.844], [7.862, 0.039, -5.892], [5.898, 6.956, -5.9], [7.863, 5.613, -5.89], [5.896, 1.384, -5.902], [3.932, 0.038, -5.895], [1.967, 6.956, -5.9], [3.932, 5.614, -5.892], [1.968, 1.384, -5.902], [7.861, 9.732, -3.931], [5.896, 8.293, -3.931], [7.861, 4.171, -3.931], [5.896, 2.732, -3.931], [3.93, 9.732, -3.931], [1.965, 8.293, -3.931], [3.93, 4.171, -3.931], [1.965, 2.732, -3.931], [7.861, 0.049, -1.965], [5.896, 6.951, -1.965], [7.861, 5.61, -1.965], [5.896, 1.39, -1.965], [3.93, 0.049, -1.965], [1.965, 6.951, -1.965], [3.93, 5.61, -1.965], [1.965, 1.39, -1.965], [7.861, 9.732, 0.0], [5.896, 8.293, 0.0], [7.861, 4.171, 0.0], [5.896, 2.732, 0.0], [3.93, 9.732, 0.0], [1.965, 8.293, 0.0], [3.93, 4.171, 0.0], [1.965, 2.732, 0.0], [7.861, 0.049, 1.965], [5.896, 6.951, 1.965], [7.861, 5.61, 1.965], [5.896, 1.39, 1.965], [3.93, 0.049, 1.965], [1.965, 6.951, 1.965], [3.93, 5.61, 1.965], [1.965, 1.39, 1.965], [7.861, 9.732, 3.931], [5.896, 8.293, 3.931], [7.861, 4.171, 3.931], [5.896, 2.732, 3.931], [3.93, 9.732, 3.931], [1.965, 8.293, 3.931], [3.93, 4.171, 3.931], [1.965, 2.732, 3.931], [7.856, 0.032, 5.902], [5.892, 6.935, 5.892], [7.855, 5.603, 5.9], [5.892, 1.392, 5.892], [3.928, 0.032, 5.902], [1.961, 6.93, 5.877], [3.928, 5.603, 5.9], [1.962, 1.391, 5.895], [3.926, 9.645, 7.848], [7.856, 9.645, 7.848], [-0.006, 4.229, 7.912], [3.925, 4.229, 7.912], [5.89, 2.793, 7.814], [1.96, 2.792, 7.82], [1.961, 8.214, 7.858], [5.892, 8.213, 7.889], [7.85, 11.23, 9.663], [3.925, 11.229, 9.664], [5.888, 1.394, 9.697], [1.957, 1.394, 9.706], [7.845, 5.559, 9.986], [3.93, 5.559, 9.986], [1.957, 6.975, 9.928], [5.888, 6.98, 9.976], [1.959, 8.717, 11.619], [5.891, 8.603, 11.773], [1.962, 2.418, 11.844], [5.892, 2.382, 11.85], [7.824, 10.202, 11.917], [3.953, 10.199, 11.917], [7.84, 3.961, 11.939], [3.944, 3.961, 11.939], [1.962, 6.838, 13.194], [5.892, 6.914, 13.646], [7.826, 1.412, 13.974], [3.958, 1.41, 13.975], [0.009, 8.74, 14.285], [3.911, 8.736, 14.286], [0.07, 5.191, 14.369], [3.858, 5.192, 14.37], [1.962, 10.703, 14.684], [5.892, 10.656, 14.788], [1.964, 3.203, 14.785], [5.893, 3.306, 14.848], [1.961, 7.023, 15.503], [3.905, 10.725, 16.47], [0.025, 10.726, 16.47], [4.247, 7.001, 16.489], [7.542, 7.003, 16.489], [0.019, 3.247, 16.564], [3.911, 3.247, 16.564], [5.895, 1.418, 17.361], [1.965, 1.416, 17.373], [5.894, 8.959, 17.415], [1.964, 8.894, 17.431], [5.896, 5.038, 17.44], [1.963, 5.109, 17.443], [-0.005, 1.426, 19.555], [-0.003, 8.852, 19.564], [0.0, 5.136, 19.567], [3.932, 1.426, 19.555], [3.93, 8.851, 19.563], [3.927, 5.136, 19.566], [5.897, 3.258, 19.604], [5.897, 10.723, 19.6], [5.897, 6.998, 19.586], [1.967, 3.264, 19.595], [1.966, 10.716, 19.599], [1.967, 6.999, 19.58], [-0.001, 3.274, 21.773], [-0.003, 10.709, 21.775], [-0.003, 6.995, 21.771], [3.928, 3.274, 21.773], [3.93, 10.709, 21.775], [3.93, 6.995, 21.77], [5.895, 1.432, 22.53], [5.895, 8.852, 22.525], [5.895, 5.136, 22.523], [1.965, 1.431, 22.526], [1.965, 8.851, 22.523], [1.965, 5.137, 22.522], [0.004, 1.434, 24.248], [0.004, 8.856, 24.243], [0.004, 5.137, 24.241], [3.934, 1.435, 24.25], [3.934, 8.855, 24.244], [3.934, 5.137, 24.243], [5.9, 10.712, 25.001], [5.901, 6.996, 24.996], [5.901, 3.277, 25.003], [1.969, 10.712, 25.001], [1.967, 6.997, 24.994], [1.968, 3.277, 25.002], [0.004, 10.723, 27.178], [0.004, 7.0, 27.172], [0.005, 3.265, 27.18], [3.935, 10.718, 27.178], [3.935, 7.0, 27.165], [3.935, 3.268, 27.178], [5.903, 1.43, 27.224], [5.905, 8.855, 27.198], [5.908, 5.14, 27.196], [1.969, 1.43, 27.224], [1.966, 8.855, 27.198], [1.966, 5.139, 27.194]]}, "structure_relaxed_in_r2scan": {"lattice_angstrom": [[7.861, 0.0, 0.0], [0.0, 11.122, 0.0], [-0.007, 2.694, 48.724]], "species": ["Zr", "Zr", "Zr", "Zr", "Zr", "Zr", "Ge", "Ge", "Ge", "Ge", "Ge", "Ge", "Ge", "Ge", "Ge", "Ge", "Ge", "Zr", "Zr", "Zr", "Zr", "Zr", "Zr", "P", "Ge", "P", "P", "P", "P", "Ga", "Ga", "Ga", "Ga", "Ga", "Ga", "As", "As", "Ga", "As", "Ga", "As", "P", "P", "P", "P", "Ga", "Ga", "Ga", "Ga", "Ga", "Ga", "Ga", "Ga", "As", "As", "As", "As", "Ga", "P", "Ga", "P", "Ga", "P", "Ga", "P", "As", "Ga", "As", "Ga", "As", "Ga", "As", "Ga", "Ga", "P", "Ga", "P", "Ga", "P", "Ga", "P", "As", "Ga", "As", "Ga", "As", "Ga", "As", "Ga", "Ga", "P", "Ga", "P", "Ga", "P", "Ga", "P", "As", "Ga", "As", "Ga", "As", "Ga", "As", "Ga", "Ga", "P", "Ga", "P", "Ga", "P", "Ga", "P", "As", "As", "As", "As", "Ga", "Ga", "Ga", "Ga", "Ga", "Ga", "P", "P", "Ga", "Ga", "P", "P", "Ga", "Ga", "Ga", "Ga", "As", "As", "As", "As", "P", "Ge", "Zr", "Zr", "Zr", "Zr", "Zr", "Zr", "Ge", "Ge", "Ge", "Ge", "Ge", "Ge", "Ge", "Ge", "Ge", "Ge", "Ge", "Zr", "Zr", "Zr", "Zr", "Zr", "Zr", "Ge", "Ge", "Ge", "Ge", "Ge", "Ge", "Ge", "Ge", "Ge", "Ge", "Ge", "Ge", "Zr", "Zr", "Zr", "Zr", "Zr", "Zr", "Ge", "Ge", "Ge", "Ge", "Ge", "Ge", "Ge", "Ge", "Ge", "Ge", "Ge", "Ge", "Zr", "Zr", "Zr", "Zr", "Zr", "Zr", "Ge", "Ge", "Ge", "Ge", "Ge", "Ge", "Ge", "Ge", "Ge", "Ge", "Ge", "Ge"], "cartesian_positions_angstrom": [[3.94, 2.426, -19.372], [3.94, 6.177, -19.364], [0.01, 2.38, -19.367], [0.011, 6.227, -19.365], [3.941, 9.864, -19.268], [0.009, 9.866, -19.258], [6.123, 4.307, -18.477], [1.759, 4.307, -18.476], [5.888, 0.596, -18.54], [1.993, 0.595, -18.541], [1.995, 8.008, -18.475], [5.887, 8.007, -18.475], [3.941, 4.286, -17.326], [0.012, 0.577, -16.808], [3.942, 0.544, -16.765], [0.011, 7.944, -16.761], [3.942, 7.98, -16.701], [5.935, 2.528, -16.234], [1.95, 2.527, -16.235], [1.965, 5.972, -16.197], [5.918, 5.972, -16.196], [5.923, 9.831, -15.939], [1.963, 9.831, -15.939], [0.011, 4.297, -15.53], [3.942, 3.986, -14.913], [5.917, 1.206, -13.886], [1.962, 1.206, -13.886], [5.965, 7.435, -13.877], [1.917, 7.435, -13.877], [0.009, 10.867, -13.859], [3.94, 10.888, -13.87], [0.011, 5.862, -13.701], [3.941, 6.132, -13.707], [5.898, 2.687, -11.939], [1.979, 2.686, -11.939], [3.938, 4.237, -11.922], [7.869, 4.194, -11.884], [1.96, 8.354, -11.643], [3.938, 9.738, -11.709], [5.916, 8.354, -11.643], [7.869, 9.758, -11.682], [1.977, 1.451, -9.857], [5.897, 1.451, -9.857], [5.905, 6.891, -9.8], [1.969, 6.892, -9.799], [0.006, 5.543, -9.835], [3.937, 5.558, -9.832], [3.937, 11.223, -9.809], [7.867, 11.243, -9.796], [1.969, 8.295, -7.864], [5.901, 8.295, -7.864], [1.972, 2.733, -7.86], [5.898, 2.733, -7.86], [3.935, 9.741, -7.864], [0.004, 9.745, -7.864], [3.935, 4.161, -7.847], [0.005, 4.156, -7.844], [7.863, 0.044, -5.892], [5.899, 6.956, -5.895], [7.863, 5.614, -5.896], [5.898, 1.384, -5.896], [3.933, 0.043, -5.894], [1.967, 6.956, -5.895], [3.933, 5.616, -5.895], [1.968, 1.384, -5.896], [7.861, 9.732, -3.931], [5.896, 8.293, -3.931], [7.861, 4.171, -3.931], [5.896, 2.732, -3.931], [3.93, 9.732, -3.931], [1.965, 8.293, -3.931], [3.93, 4.171, -3.931], [1.965, 2.732, -3.931], [7.861, 0.049, -1.965], [5.896, 6.951, -1.965], [7.861, 5.61, -1.965], [5.896, 1.39, -1.965], [3.93, 0.049, -1.965], [1.965, 6.951, -1.965], [3.93, 5.61, -1.965], [1.965, 1.39, -1.965], [7.861, 9.732, 0.0], [5.896, 8.293, 0.0], [7.861, 4.171, 0.0], [5.896, 2.732, 0.0], [3.93, 9.732, 0.0], [1.965, 8.293, 0.0], [3.93, 4.171, 0.0], [1.965, 2.732, 0.0], [7.861, 0.049, 1.965], [5.896, 6.951, 1.965], [7.861, 5.61, 1.965], [5.896, 1.39, 1.965], [3.93, 0.049, 1.965], [1.965, 6.951, 1.965], [3.93, 5.61, 1.965], [1.965, 1.39, 1.965], [7.861, 9.732, 3.931], [5.896, 8.293, 3.931], [7.861, 4.171, 3.931], [5.896, 2.732, 3.931], [3.93, 9.732, 3.931], [1.965, 8.293, 3.931], [3.93, 4.171, 3.931], [1.965, 2.732, 3.931], [7.857, 0.047, 5.898], [5.894, 6.935, 5.887], [7.855, 5.604, 5.901], [5.894, 1.402, 5.892], [3.93, 0.046, 5.898], [1.963, 6.926, 5.866], [3.932, 5.604, 5.901], [1.964, 1.403, 5.895], [3.928, 9.649, 7.827], [7.857, 9.649, 7.827], [-0.004, 4.246, 7.919], [3.928, 4.246, 7.919], [5.892, 2.803, 7.82], [1.962, 2.803, 7.827], [1.962, 8.218, 7.839], [5.893, 8.216, 7.884], [7.858, 11.221, 9.644], [3.926, 11.221, 9.644], [5.892, 1.383, 9.681], [1.962, 1.386, 9.689], [7.852, 5.588, 10.007], [3.931, 5.588, 10.007], [1.961, 7.016, 9.905], [5.892, 7.014, 9.978], [1.962, 8.721, 11.635], [5.893, 8.644, 11.777], [1.962, 2.387, 11.849], [5.893, 2.381, 11.838], [7.84, 10.245, 11.921], [3.944, 10.244, 11.921], [7.85, 3.943, 11.914], [3.935, 3.942, 11.915], [1.963, 6.813, 13.161], [5.894, 6.895, 13.632], [7.837, 1.399, 13.987], [3.95, 1.399, 13.986], [0.021, 8.713, 14.254], [3.904, 8.714, 14.255], [0.055, 5.193, 14.345], [3.874, 5.193, 14.345], [1.963, 10.684, 14.779], [5.893, 10.646, 14.807], [1.963, 3.201, 14.835], [5.894, 3.277, 14.868], [1.964, 7.009, 15.458], [3.924, 10.706, 16.542], [0.005, 10.706, 16.541], [4.196, 7.003, 16.502], [7.594, 7.002, 16.502], [0.013, 3.275, 16.618], [3.917, 3.274, 16.618], [5.896, 1.432, 17.337], [1.965, 1.431, 17.346], [5.896, 8.938, 17.427], [1.965, 8.88, 17.438], [5.895, 5.057, 17.432], [1.965, 5.111, 17.444], [-0.004, 1.428, 19.556], [0.005, 8.855, 19.581], [0.005, 5.138, 19.582], [3.935, 1.427, 19.555], [3.926, 8.856, 19.58], [3.926, 5.137, 19.581], [5.895, 3.272, 19.598], [5.896, 10.703, 19.59], [5.895, 6.996, 19.596], [1.965, 3.265, 19.592], [1.965, 10.715, 19.586], [1.966, 7.001, 19.594], [-0.0, 3.277, 21.768], [-0.001, 10.707, 21.768], [0.001, 6.995, 21.772], [3.931, 3.278, 21.765], [3.932, 10.707, 21.767], [3.93, 6.994, 21.77], [5.896, 1.432, 22.525], [5.896, 8.85, 22.522], [5.896, 5.136, 22.521], [1.966, 1.43, 22.521], [1.967, 8.852, 22.516], [1.966, 5.134, 22.518], [0.003, 1.433, 24.267], [0.003, 8.854, 24.263], [0.002, 5.136, 24.26], [3.932, 1.432, 24.267], [3.933, 8.854, 24.266], [3.933, 5.136, 24.261], [5.899, 10.711, 25.024], [5.899, 6.996, 25.02], [5.899, 3.276, 25.022], [1.969, 10.71, 25.022], [1.969, 6.994, 25.017], [1.969, 3.278, 25.024], [0.002, 10.708, 27.203], [0.005, 6.994, 27.188], [0.002, 3.275, 27.196], [3.934, 10.714, 27.2], [3.932, 7.001, 27.193], [3.934, 3.27, 27.192], [5.904, 1.429, 27.242], [5.894, 8.854, 27.208], [5.891, 5.14, 27.204], [1.963, 1.429, 27.241], [1.972, 8.857, 27.207], [1.975, 5.139, 27.203]]}}, {"contact_face": "(110)", "contact_strains_percent": [0.1, -1.7], "area_angstrom2": 87.4, "formula": "As28Ga58Ge35P33Zr25", "electron_barrier_eV": 1.05, "hole_barrier_eV": 0.76, "interface_energy_J_per_m2": 0.66, "rough_electron_barriers_at_the_semiconductors_upper_and_lower_faces_from_the_field_in_its_middle_eV": [0.99, 1.11], "k_mesh": [4, 2, 1], "largest_force_eV_per_angstrom": 0.1, "relaxation_settled": true, "thickest_mixed_layer_angstrom": 1.3, "contact_atoms": 60, "contact_atoms_over_3.6_angstrom_from_the_semiconductors": 33, "structure_from_the_learned_potential": {"lattice_angstrom": [[7.861, 0.0, 0.0], [0.0, 11.122, 0.0], [0.074, -1.776, 41.895]], "species": ["Ge", "Ge", "Ge", "Ge", "Ge", "Ge", "Ge", "Ge", "Ge", "Ge", "Ge", "Ga", "Zr", "Zr", "Zr", "Zr", "Zr", "Zr", "P", "P", "P", "Ga", "P", "As", "As", "Ga", "As", "Ga", "Ga", "Ga", "As", "Ga", "P", "P", "Ga", "Ga", "P", "P", "Ga", "Ga", "Ga", "Ga", "Ga", "As", "As", "As", "As", "Ga", "P", "Ga", "P", "Ga", "P", "Ga", "P", "As", "Ga", "As", "Ga", "As", "Ga", "As", "Ga", "Ga", "P", "Ga", "P", "Ga", "P", "Ga", "P", "As", "Ga", "As", "Ga", "As", "Ga", "As", "Ga", "Ga", "P", "Ga", "P", "Ga", "P", "Ga", "P", "As", "Ga", "As", "Ga", "As", "Ga", "As", "Ga", "Ga", "P", "Ga", "P", "Ga", "P", "Ga", "P", "As", "As", "As", "As", "Ga", "Ga", "Ga", "Ga", "Ga", "Ga", "P", "P", "Ga", "P", "Ga", "P", "As", "Ga", "Ga", "As", "Ga", "As", "Ga", "As", "P", "Ga", "P", "Ga", "Ga", "P", "Zr", "P", "P", "Ga", "Zr", "Zr", "Zr", "Zr", "Zr", "Zr", "Ge", "Ge", "Ge", "Ge", "Ge", "Ge", "Ge", "Ge", "Ge", "Ge", "Ge", "Ge", "Zr", "Zr", "Zr", "Zr", "Zr", "Zr", "Ge", "Ge", "Ge", "Ge", "Ge", "Ge", "Ge", "Ge", "Ge", "Ge", "Ge", "Ge", "Zr", "Zr", "Zr", "Zr", "Zr", "Zr"], "cartesian_positions_angstrom": [[1.008, 10.431, -17.688], [1.084, 6.843, -17.645], [1.077, 2.971, -17.639], [6.013, 4.903, -16.984], [5.981, 1.118, -16.941], [6.034, 8.691, -16.85], [4.32, 6.768, -16.58], [4.358, 3.038, -16.484], [4.13, 10.404, -16.29], [1.523, 4.902, -15.927], [1.508, 1.076, -15.728], [1.503, 8.704, -15.616], [7.256, 6.716, -15.437], [7.264, 3.026, -15.41], [7.211, 10.59, -15.1], [4.094, 1.243, -14.478], [3.944, 4.983, -14.503], [4.114, 8.395, -14.4], [1.993, 2.879, -14.108], [1.948, 6.835, -13.945], [6.43, 1.459, -13.498], [7.365, 4.968, -13.391], [5.712, 6.729, -13.307], [-0.012, 9.801, -12.229], [3.855, 9.964, -12.124], [1.902, 8.29, -11.948], [4.068, 4.188, -11.844], [2.064, 2.843, -11.682], [5.882, 8.465, -11.692], [5.948, 2.637, -11.518], [0.028, 4.096, -11.298], [0.008, 11.057, -10.045], [2.015, 7.014, -9.89], [1.95, 1.32, -9.879], [3.902, 11.108, -9.886], [3.979, 5.636, -9.873], [5.87, 7.078, -9.751], [5.895, 1.238, -9.693], [7.859, 5.797, -9.649], [1.963, 2.719, -7.901], [1.978, 8.288, -7.876], [5.901, 2.717, -7.82], [5.899, 8.343, -7.786], [0.027, 9.727, -7.946], [3.935, 4.164, -7.91], [3.916, 9.729, -7.873], [0.004, 4.192, -7.806], [7.875, 0.029, -5.936], [5.893, 6.945, -5.878], [7.868, 5.617, -5.857], [5.902, 1.373, -5.874], [3.921, 0.054, -5.905], [1.971, 6.948, -5.906], [3.927, 5.589, -5.912], [1.963, 1.399, -5.913], [7.861, 9.732, -3.931], [5.896, 8.293, -3.931], [7.861, 4.171, -3.931], [5.896, 2.732, -3.931], [3.93, 9.732, -3.931], [1.965, 8.293, -3.931], [3.93, 4.171, -3.931], [1.965, 2.732, -3.931], [7.861, 0.049, -1.965], [5.896, 6.951, -1.965], [7.861, 5.61, -1.965], [5.896, 1.39, -1.965], [3.93, 0.049, -1.965], [1.965, 6.951, -1.965], [3.93, 5.61, -1.965], [1.965, 1.39, -1.965], [7.861, 9.732, 0.0], [5.896, 8.293, 0.0], [7.861, 4.171, 0.0], [5.896, 2.732, 0.0], [3.93, 9.732, 0.0], [1.965, 8.293, 0.0], [3.93, 4.171, 0.0], [1.965, 2.732, 0.0], [7.861, 0.049, 1.965], [5.896, 6.951, 1.965], [7.861, 5.61, 1.965], [5.896, 1.39, 1.965], [3.93, 0.049, 1.965], [1.965, 6.951, 1.965], [3.93, 5.61, 1.965], [1.965, 1.39, 1.965], [7.861, 9.732, 3.931], [5.896, 8.293, 3.931], [7.861, 4.171, 3.931], [5.896, 2.732, 3.931], [3.93, 9.732, 3.931], [1.965, 8.293, 3.931], [3.93, 4.171, 3.931], [1.965, 2.732, 3.931], [7.867, 0.036, 5.898], [5.89, 6.936, 5.887], [7.865, 5.609, 5.896], [5.893, 1.379, 5.87], [3.918, 0.05, 5.867], [1.963, 6.948, 5.914], [3.917, 5.59, 5.932], [1.959, 1.394, 5.914], [3.921, 9.71, 7.808], [0.01, 9.694, 7.872], [0.002, 4.185, 7.867], [3.907, 4.177, 7.946], [5.888, 2.778, 7.771], [5.888, 8.266, 7.848], [1.949, 2.746, 7.878], [1.977, 8.246, 7.914], [3.899, 11.267, 9.652], [7.847, 11.227, 9.754], [5.886, 1.413, 9.678], [5.893, 6.848, 9.764], [0.033, 5.562, 9.885], [1.944, 1.447, 9.895], [3.929, 5.506, 10.041], [1.98, 6.904, 9.929], [3.851, 9.754, 11.502], [5.893, 2.789, 11.565], [5.708, 8.2, 11.636], [7.713, 9.76, 11.754], [1.891, 8.388, 11.808], [0.021, 4.168, 11.879], [2.073, 2.765, 11.949], [4.039, 4.208, 12.157], [6.005, 1.377, 13.421], [4.078, 10.663, 13.664], [5.5, 7.061, 13.725], [0.076, 11.315, 13.91], [7.601, 5.565, 14.014], [2.198, 1.429, 14.064], [7.607, 8.519, 14.139], [2.252, 8.478, 14.372], [2.086, 4.898, 14.523], [6.664, 3.155, 14.918], [4.484, 5.044, 15.161], [4.483, 8.619, 15.591], [4.45, 1.336, 15.594], [1.483, 10.505, 16.183], [1.5, 3.102, 16.231], [1.482, 6.741, 16.259], [7.146, 1.256, 16.67], [7.119, 8.688, 16.768], [7.125, 5.016, 16.798], [4.342, 3.216, 17.431], [4.308, 6.731, 17.449], [4.394, 10.544, 17.48], [2.64, 8.677, 17.932], [2.64, 1.252, 17.944], [2.571, 4.942, 18.007], [7.607, 3.079, 18.522], [7.628, 10.529, 18.537], [7.62, 6.853, 18.588], [5.485, 8.658, 19.162], [5.492, 1.288, 19.173], [5.5, 4.97, 19.209], [2.315, 10.526, 19.973], [2.328, 3.094, 20.002], [2.323, 6.838, 19.986], [0.184, 8.695, 20.495], [0.199, 1.279, 20.52], [0.196, 4.944, 20.501], [5.246, 10.53, 21.195], [5.222, 3.119, 21.234], [5.204, 6.826, 21.225], [3.526, 8.697, 21.657], [3.534, 1.233, 21.654], [3.505, 4.975, 21.658], [0.676, 10.512, 22.364], [0.67, 3.13, 22.391], [0.664, 6.832, 22.343], [6.394, 8.674, 22.889], [6.41, 1.243, 22.908], [6.404, 5.007, 22.914], [3.26, 10.502, 23.721], [3.269, 3.094, 23.655], [3.257, 6.863, 23.688]]}, "structure_relaxed_in_r2scan": {"lattice_angstrom": [[7.861, 0.0, 0.0], [0.0, 11.122, 0.0], [0.076, -1.759, 41.886]], "species": ["Ge", "Ge", "Ge", "Ge", "Ge", "Ge", "Ge", "Ge", "Ge", "Ge", "Ge", "Ga", "Zr", "Zr", "Zr", "Zr", "Zr", "Zr", "P", "P", "P", "Ga", "P", "As", "As", "Ga", "As", "Ga", "Ga", "Ga", "As", "Ga", "P", "P", "Ga", "Ga", "P", "P", "Ga", "Ga", "Ga", "Ga", "Ga", "As", "As", "As", "As", "Ga", "P", "Ga", "P", "Ga", "P", "Ga", "P", "As", "Ga", "As", "Ga", "As", "Ga", "As", "Ga", "Ga", "P", "Ga", "P", "Ga", "P", "Ga", "P", "As", "Ga", "As", "Ga", "As", "Ga", "As", "Ga", "Ga", "P", "Ga", "P", "Ga", "P", "Ga", "P", "As", "Ga", "As", "Ga", "As", "Ga", "As", "Ga", "Ga", "P", "Ga", "P", "Ga", "P", "Ga", "P", "As", "As", "As", "As", "Ga", "Ga", "Ga", "Ga", "Ga", "Ga", "P", "P", "Ga", "P", "Ga", "P", "As", "Ga", "Ga", "As", "Ga", "As", "Ga", "As", "P", "Ga", "P", "Ga", "Ga", "P", "Zr", "P", "P", "Ga", "Zr", "Zr", "Zr", "Zr", "Zr", "Zr", "Ge", "Ge", "Ge", "Ge", "Ge", "Ge", "Ge", "Ge", "Ge", "Ge", "Ge", "Ge", "Zr", "Zr", "Zr", "Zr", "Zr", "Zr", "Ge", "Ge", "Ge", "Ge", "Ge", "Ge", "Ge", "Ge", "Ge", "Ge", "Ge", "Ge", "Zr", "Zr", "Zr", "Zr", "Zr", "Zr"], "cartesian_positions_angstrom": [[1.027, 10.419, -17.656], [1.105, 6.806, -17.651], [1.084, 2.983, -17.648], [6.052, 4.889, -16.997], [5.991, 1.115, -16.939], [6.05, 8.67, -16.84], [4.339, 6.732, -16.589], [4.373, 3.036, -16.507], [4.162, 10.372, -16.344], [1.526, 4.887, -15.904], [1.505, 1.075, -15.73], [1.491, 8.653, -15.705], [7.253, 6.707, -15.436], [7.282, 3.016, -15.422], [7.248, 10.592, -15.104], [4.086, 1.194, -14.531], [3.969, 4.967, -14.5], [4.096, 8.367, -14.41], [2.016, 2.862, -14.113], [1.924, 6.88, -13.991], [6.375, 1.456, -13.497], [7.209, 4.926, -13.415], [5.711, 6.776, -13.282], [-0.026, 9.808, -12.198], [3.869, 9.97, -12.132], [1.908, 8.321, -11.949], [4.06, 4.184, -11.824], [2.048, 2.849, -11.688], [5.879, 8.472, -11.655], [5.948, 2.627, -11.516], [0.008, 4.114, -11.337], [-0.001, 11.065, -10.03], [2.018, 7.026, -9.896], [1.938, 1.333, -9.872], [3.888, 11.124, -9.882], [3.974, 5.643, -9.873], [5.865, 7.076, -9.73], [5.885, 1.246, -9.68], [7.86, 5.801, -9.669], [1.953, 2.726, -7.899], [1.978, 8.29, -7.873], [5.896, 2.723, -7.816], [5.897, 8.344, -7.772], [0.025, 9.733, -7.934], [3.928, 4.171, -7.906], [3.915, 9.736, -7.87], [-0.003, 4.199, -7.814], [7.876, 0.037, -5.934], [5.892, 6.944, -5.867], [7.868, 5.618, -5.861], [5.902, 1.379, -5.87], [3.919, 0.062, -5.906], [1.971, 6.949, -5.901], [3.925, 5.593, -5.913], [1.961, 1.405, -5.908], [7.861, 9.732, -3.931], [5.896, 8.293, -3.931], [7.861, 4.171, -3.931], [5.896, 2.732, -3.931], [3.93, 9.732, -3.931], [1.965, 8.293, -3.931], [3.93, 4.171, -3.931], [1.965, 2.732, -3.931], [7.861, 0.049, -1.965], [5.896, 6.951, -1.965], [7.861, 5.61, -1.965], [5.896, 1.39, -1.965], [3.93, 0.049, -1.965], [1.965, 6.951, -1.965], [3.93, 5.61, -1.965], [1.965, 1.39, -1.965], [7.861, 9.732, 0.0], [5.896, 8.293, 0.0], [7.861, 4.171, 0.0], [5.896, 2.732, 0.0], [3.93, 9.732, 0.0], [1.965, 8.293, 0.0], [3.93, 4.171, 0.0], [1.965, 2.732, 0.0], [7.861, 0.049, 1.965], [5.896, 6.951, 1.965], [7.861, 5.61, 1.965], [5.896, 1.39, 1.965], [3.93, 0.049, 1.965], [1.965, 6.951, 1.965], [3.93, 5.61, 1.965], [1.965, 1.39, 1.965], [7.861, 9.732, 3.931], [5.896, 8.293, 3.931], [7.861, 4.171, 3.931], [5.896, 2.732, 3.931], [3.93, 9.732, 3.931], [1.965, 8.293, 3.931], [3.93, 4.171, 3.931], [1.965, 2.732, 3.931], [7.869, 0.036, 5.903], [5.892, 6.938, 5.882], [7.87, 5.616, 5.892], [5.898, 1.381, 5.868], [3.924, 0.052, 5.87], [1.97, 6.952, 5.912], [3.92, 5.593, 5.93], [1.962, 1.392, 5.908], [3.929, 9.721, 7.808], [0.016, 9.695, 7.872], [0.008, 4.191, 7.855], [3.911, 4.179, 7.936], [5.894, 2.776, 7.777], [5.891, 8.269, 7.844], [1.952, 2.744, 7.876], [1.987, 8.256, 7.916], [3.909, 11.274, 9.662], [7.861, 11.224, 9.759], [5.902, 1.412, 9.684], [5.898, 6.847, 9.752], [0.055, 5.584, 9.86], [1.95, 1.452, 9.89], [3.93, 5.508, 10.029], [1.997, 6.926, 9.927], [3.869, 9.765, 11.514], [5.911, 2.798, 11.564], [5.715, 8.204, 11.615], [7.715, 9.743, 11.751], [1.907, 8.388, 11.836], [0.033, 4.184, 11.834], [2.077, 2.762, 11.961], [4.052, 4.21, 12.139], [6.042, 1.384, 13.419], [4.124, 10.65, 13.688], [5.485, 7.086, 13.695], [0.072, 11.274, 13.931], [7.573, 5.483, 13.999], [2.22, 1.4, 14.082], [7.603, 8.471, 14.155], [2.269, 8.447, 14.362], [2.072, 4.926, 14.539], [6.57, 3.135, 14.952], [4.493, 5.076, 15.152], [4.491, 8.624, 15.614], [4.441, 1.319, 15.622], [1.47, 10.498, 16.217], [1.503, 3.138, 16.235], [1.464, 6.749, 16.3], [7.136, 1.262, 16.699], [7.113, 8.707, 16.771], [7.13, 5.039, 16.825], [4.299, 3.214, 17.446], [4.304, 6.741, 17.461], [4.334, 10.546, 17.507], [2.612, 8.661, 17.951], [2.587, 1.253, 17.961], [2.561, 4.953, 18.022], [7.618, 3.099, 18.567], [7.613, 10.536, 18.563], [7.606, 6.85, 18.63], [5.472, 8.669, 19.157], [5.491, 1.292, 19.164], [5.494, 4.972, 19.213], [2.312, 10.533, 19.968], [2.337, 3.097, 20.006], [2.329, 6.838, 20.009], [0.191, 8.692, 20.507], [0.192, 1.273, 20.514], [0.188, 4.962, 20.5], [5.243, 10.529, 21.194], [5.22, 3.118, 21.228], [5.191, 6.837, 21.231], [3.521, 8.698, 21.668], [3.544, 1.238, 21.653], [3.524, 4.969, 21.657], [0.685, 10.527, 22.369], [0.671, 3.116, 22.38], [0.675, 6.839, 22.365], [6.406, 8.678, 22.903], [6.399, 1.24, 22.898], [6.412, 4.999, 22.912], [3.266, 10.516, 23.722], [3.274, 3.096, 23.663], [3.276, 6.85, 23.676]]}}, {"contact_face": "(010)", "contact_strains_percent": [3.8, -2.3], "area_angstrom2": 87.4, "formula": "As28Ga52Ge60P24Zr37", "electron_barrier_eV": 0.99, "hole_barrier_eV": 0.82, "interface_energy_J_per_m2": 0.66, "k_mesh": [6, 2, 1], "largest_force_eV_per_angstrom": 0.09, "relaxation_settled": true, "thickest_mixed_layer_angstrom": 0.0, "contact_atoms": 97, "contact_atoms_over_3.6_angstrom_from_the_semiconductors": 73, "structure_from_the_learned_potential": {"lattice_angstrom": [[0.0, 5.561, 0.0], [-15.722, 0.0, 0.0], [-7.284, -1.785, 46.537]], "species": ["Zr", "Zr", "Zr", "Zr", "Zr", "Zr", "Ge", "Ge", "Ge", "Ge", "Ge", "Ge", "Ge", "Ge", "Ge", "Ge", "Ge", "Ge", "Zr", "Zr", "Zr", "Zr", "Zr", "Zr", "Ga", "As", "Ga", "As", "Ga", "As", "Ga", "Zr", "As", "P", "P", "P", "P", "Ga", "Ga", "Ga", "Ga", "Ga", "Ga", "Ga", "Ga", "As", "As", "As", "As", "Ga", "P", "Ga", "P", "Ga", "P", "Ga", "P", "As", "Ga", "As", "Ga", "As", "Ga", "As", "Ga", "Ga", "P", "Ga", "P", "Ga", "P", "Ga", "P", "As", "Ga", "As", "Ga", "As", "Ga", "As", "Ga", "Ga", "P", "Ga", "P", "Ga", "P", "Ga", "P", "As", "Ga", "As", "Ga", "As", "Ga", "As", "Ga", "Ga", "P", "Ga", "P", "Ga", "P", "Ga", "P", "As", "As", "As", "As", "Ga", "Ga", "Ga", "Ga", "P", "Ga", "Ga", "Ga", "Ga", "P", "P", "P", "Ga", "As", "As", "Ga", "As", "Ga", "As", "Ga", "Ge", "Zr", "Zr", "Zr", "Zr", "Zr", "Zr", "Ge", "Ge", "Ge", "Ge", "Ge", "Ge", "Ge", "Ge", "Ge", "Ge", "Ge", "Zr", "Zr", "Zr", "Zr", "Zr", "Zr", "Ge", "Ge", "Ge", "Ge", "Ge", "Ge", "Ge", "Ge", "Ge", "Ge", "Ge", "Ge", "Zr", "Zr", "Zr", "Zr", "Zr", "Zr", "Ge", "Ge", "Ge", "Ge", "Ge", "Ge", "Ge", "Ge", "Ge", "Ge", "Ge", "Ge", "Zr", "Zr", "Zr", "Zr", "Zr", "Zr", "Ge", "Ge", "Ge", "Ge", "Ge", "Ge", "Ge", "Ge", "Ge", "Ge", "Ge", "Ge"], "cartesian_positions_angstrom": [[-9.126, 4.954, -17.308], [-14.355, 5.022, -17.316], [-3.9, 4.981, -17.315], [-1.304, 2.241, -17.32], [-11.766, 2.233, -17.306], [-6.547, 2.21, -17.3], [-1.272, 5.055, -16.558], [-14.396, 2.218, -16.544], [-3.948, 2.172, -16.496], [-6.487, 5.041, -16.492], [-9.187, 2.131, -16.468], [-11.707, 5.045, -16.417], [-7.836, 3.622, -14.905], [-2.606, 3.606, -14.87], [-13.054, 3.588, -14.835], [-15.706, 0.919, -14.693], [-5.232, 0.925, -14.52], [-10.453, 0.968, -14.443], [-15.69, 3.715, -14.315], [-2.614, 0.789, -14.198], [-13.08, 0.797, -14.179], [-7.835, 0.833, -14.118], [-5.254, 3.699, -14.108], [-10.391, 3.739, -14.082], [-2.392, 2.73, -12.088], [-3.747, 4.745, -12.093], [-13.317, 2.707, -12.039], [-11.968, 4.73, -12.077], [-6.524, 2.324, -11.973], [-7.868, 4.562, -12.021], [-9.165, 2.301, -11.96], [-0.003, 1.248, -11.984], [-15.718, 3.963, -11.661], [-1.922, 1.392, -9.84], [-13.79, 1.394, -9.828], [-5.937, 1.441, -9.836], [-9.778, 1.443, -9.827], [-3.949, 5.685, -9.886], [-11.762, 5.684, -9.88], [-7.859, 5.601, -9.792], [0.001, 5.472, -9.56], [-1.98, 2.704, -7.871], [-13.732, 2.71, -7.861], [-5.897, 2.749, -7.866], [-9.813, 2.755, -7.859], [-3.929, 4.177, -7.943], [-11.783, 4.18, -7.936], [-7.854, 4.17, -7.854], [-15.718, 4.081, -7.679], [-11.777, 0.016, -5.918], [-13.73, 1.383, -5.89], [-7.857, 0.055, -5.895], [-9.831, 1.391, -5.906], [-3.94, 0.012, -5.923], [-5.885, 1.391, -5.908], [-0.001, 0.101, -5.831], [-1.99, 1.385, -5.893], [-11.791, 4.171, -3.931], [-13.756, 2.732, -3.931], [-7.861, 4.171, -3.931], [-9.826, 2.732, -3.931], [-3.93, 4.171, -3.931], [-5.896, 2.732, -3.931], [0.0, 4.171, -3.931], [-1.965, 2.732, -3.931], [-11.791, 0.049, -1.965], [-13.756, 1.39, -1.965], [-7.861, 0.049, -1.965], [-9.826, 1.39, -1.965], [-3.93, 0.049, -1.965], [-5.896, 1.39, -1.965], [0.0, 0.049, -1.965], [-1.965, 1.39, -1.965], [-11.791, 4.171, 0.0], [-13.756, 2.732, 0.0], [-7.861, 4.171, 0.0], [-9.826, 2.732, 0.0], [-3.93, 4.171, 0.0], [-5.896, 2.732, 0.0], [0.0, 4.171, 0.0], [-1.965, 2.732, 0.0], [-11.791, 0.049, 1.965], [-13.756, 1.39, 1.965], [-7.861, 0.049, 1.965], [-9.826, 1.39, 1.965], [-3.93, 0.049, 1.965], [-5.896, 1.39, 1.965], [0.0, 0.049, 1.965], [-1.965, 1.39, 1.965], [-11.791, 4.171, 3.931], [-13.756, 2.732, 3.931], [-7.861, 4.171, 3.931], [-9.826, 2.732, 3.931], [-3.93, 4.171, 3.931], [-5.896, 2.732, 3.931], [0.0, 4.171, 3.931], [-1.965, 2.732, 3.931], [-11.797, 0.029, 5.914], [-13.759, 1.38, 5.889], [-7.878, 0.042, 5.898], [-9.834, 1.384, 5.895], [-3.921, 0.043, 5.894], [-5.9, 1.377, 5.871], [0.001, 0.03, 5.912], [-1.963, 1.382, 5.891], [-3.918, 4.181, 7.873], [-15.728, 4.145, 7.887], [-11.793, 4.144, 7.891], [-7.883, 4.186, 7.885], [-5.902, 2.792, 7.763], [-1.959, 2.716, 7.856], [-9.836, 2.716, 7.863], [-13.762, 2.705, 7.865], [-5.903, 1.434, 9.696], [-3.946, 5.645, 9.826], [-7.856, 5.644, 9.851], [-11.808, 5.569, 9.865], [-15.721, 5.561, 9.867], [-13.766, 1.33, 9.791], [-1.954, 1.385, 9.834], [-9.85, 1.391, 9.848], [-5.881, 2.766, 11.567], [-3.871, 4.35, 11.891], [-7.926, 4.353, 11.928], [-2.099, 2.577, 11.886], [-15.463, 4.207, 11.933], [-9.711, 2.596, 11.899], [-12.116, 4.252, 11.939], [-13.766, 2.319, 11.95], [-5.878, 0.935, 13.816], [-13.78, 5.727, 13.983], [-5.917, 3.65, 14.091], [-3.274, 0.457, 14.132], [-8.496, 0.445, 14.204], [-11.198, 3.116, 14.204], [-0.66, 3.137, 14.219], [-11.144, 0.361, 14.486], [-0.657, 0.378, 14.615], [-3.304, 3.28, 14.816], [-13.776, 3.007, 14.83], [-8.552, 3.227, 14.852], [-4.764, 1.729, 16.234], [-7.2, 4.759, 16.384], [-12.463, 4.634, 16.409], [-9.916, 1.757, 16.475], [-1.979, 4.639, 16.506], [-15.146, 1.741, 16.539], [-2.065, 1.827, 17.246], [-4.626, 4.577, 17.261], [-7.285, 1.914, 17.282], [-15.084, 4.573, 17.279], [-9.859, 4.584, 17.285], [-12.513, 1.81, 17.29], [-5.947, 3.228, 19.429], [-3.337, 0.435, 19.416], [-11.185, 3.206, 19.444], [-8.564, 0.443, 19.438], [-0.711, 3.182, 19.428], [-13.805, 0.405, 19.451], [-8.567, 3.23, 19.453], [-5.95, 0.446, 19.426], [-13.801, 3.199, 19.451], [-11.183, 0.426, 19.458], [-3.336, 3.206, 19.425], [-0.709, 0.423, 19.439], [-7.258, 4.614, 21.629], [-4.64, 1.826, 21.624], [-12.5, 4.594, 21.641], [-9.879, 1.825, 21.635], [-2.021, 4.598, 21.614], [-15.122, 1.811, 21.627], [-7.258, 1.829, 22.383], [-4.637, 4.605, 22.376], [-12.501, 1.815, 22.388], [-9.878, 4.604, 22.388], [-2.021, 1.817, 22.377], [-15.124, 4.592, 22.383], [-5.948, 3.221, 24.11], [-3.33, 0.431, 24.106], [-11.194, 3.212, 24.116], [-8.57, 0.44, 24.112], [-0.712, 3.205, 24.11], [-13.816, 0.425, 24.113], [-5.949, 0.441, 24.866], [-3.33, 3.213, 24.867], [-11.196, 0.431, 24.865], [-8.571, 3.22, 24.866], [-0.714, 0.424, 24.869], [-13.816, 3.205, 24.871], [-4.629, 1.82, 27.057], [-2.015, 4.588, 27.055], [-9.882, 1.826, 27.044], [-7.255, 4.609, 27.036], [-15.121, 1.806, 27.059], [-12.503, 4.599, 27.046], [-7.252, 1.839, 27.053], [-4.629, 4.613, 27.054], [-12.503, 1.816, 27.058], [-9.882, 4.613, 27.05], [-2.015, 1.819, 27.058], [-15.121, 4.596, 27.06]]}, "structure_relaxed_in_r2scan": {"lattice_angstrom": [[0.0, 5.561, 0.0], [-15.722, 0.0, 0.0], [-7.216, -1.771, 46.579]], "species": ["Zr", "Zr", "Zr", "Zr", "Zr", "Zr", "Ge", "Ge", "Ge", "Ge", "Ge", "Ge", "Ge", "Ge", "Ge", "Ge", "Ge", "Ge", "Zr", "Zr", "Zr", "Zr", "Zr", "Zr", "Ga", "As", "Ga", "As", "Ga", "As", "Ga", "Zr", "As", "P", "P", "P", "P", "Ga", "Ga", "Ga", "Ga", "Ga", "Ga", "Ga", "Ga", "As", "As", "As", "As", "Ga", "P", "Ga", "P", "Ga", "P", "Ga", "P", "As", "Ga", "As", "Ga", "As", "Ga", "As", "Ga", "Ga", "P", "Ga", "P", "Ga", "P", "Ga", "P", "As", "Ga", "As", "Ga", "As", "Ga", "As", "Ga", "Ga", "P", "Ga", "P", "Ga", "P", "Ga", "P", "As", "Ga", "As", "Ga", "As", "Ga", "As", "Ga", "Ga", "P", "Ga", "P", "Ga", "P", "Ga", "P", "As", "As", "As", "As", "Ga", "Ga", "Ga", "Ga", "P", "Ga", "Ga", "Ga", "Ga", "P", "P", "P", "Ga", "As", "As", "Ga", "As", "Ga", "As", "Ga", "Ge", "Zr", "Zr", "Zr", "Zr", "Zr", "Zr", "Ge", "Ge", "Ge", "Ge", "Ge", "Ge", "Ge", "Ge", "Ge", "Ge", "Ge", "Zr", "Zr", "Zr", "Zr", "Zr", "Zr", "Ge", "Ge", "Ge", "Ge", "Ge", "Ge", "Ge", "Ge", "Ge", "Ge", "Ge", "Ge", "Zr", "Zr", "Zr", "Zr", "Zr", "Zr", "Ge", "Ge", "Ge", "Ge", "Ge", "Ge", "Ge", "Ge", "Ge", "Ge", "Ge", "Ge", "Zr", "Zr", "Zr", "Zr", "Zr", "Zr", "Ge", "Ge", "Ge", "Ge", "Ge", "Ge", "Ge", "Ge", "Ge", "Ge", "Ge", "Ge"], "cartesian_positions_angstrom": [[-9.164, 4.909, -17.357], [-14.405, 5.023, -17.359], [-3.958, 4.961, -17.319], [-1.367, 2.22, -17.346], [-11.837, 2.226, -17.37], [-6.63, 2.179, -17.306], [-1.32, 5.05, -16.585], [-14.469, 2.205, -16.606], [-4.001, 2.175, -16.576], [-6.54, 5.016, -16.532], [-9.318, 2.057, -16.342], [-11.702, 5.1, -16.406], [-7.887, 3.631, -14.941], [-2.638, 3.603, -14.885], [-13.082, 3.605, -14.947], [-15.731, 0.916, -14.774], [-5.238, 0.97, -14.569], [-10.458, 1.083, -13.948], [-15.718, 3.728, -14.335], [-2.624, 0.784, -14.167], [-13.097, 0.817, -14.214], [-7.841, 0.834, -14.12], [-5.297, 3.732, -14.133], [-10.448, 3.822, -14.139], [-2.333, 2.673, -11.938], [-3.696, 4.67, -12.084], [-13.396, 2.68, -11.917], [-12.054, 4.686, -12.08], [-6.457, 2.289, -11.98], [-7.775, 4.598, -12.02], [-9.058, 2.342, -11.941], [0.012, 1.2, -12.128], [-15.71, 3.944, -11.683], [-1.949, 1.381, -9.808], [-13.744, 1.384, -9.796], [-5.901, 1.447, -9.817], [-9.763, 1.44, -9.841], [-3.953, 5.64, -9.89], [-11.737, 5.662, -9.894], [-7.821, 5.619, -9.784], [0.011, 5.488, -9.634], [-1.975, 2.714, -7.853], [-13.725, 2.718, -7.851], [-5.884, 2.752, -7.854], [-9.804, 2.744, -7.87], [-3.923, 4.183, -7.913], [-11.766, 4.179, -7.928], [-7.846, 4.168, -7.847], [-15.712, 4.108, -7.723], [-11.773, 0.026, -5.921], [-13.728, 1.387, -5.884], [-7.854, 0.059, -5.897], [-9.824, 1.394, -5.905], [-3.931, 0.03, -5.914], [-5.883, 1.393, -5.899], [0.008, 0.091, -5.85], [-1.976, 1.387, -5.884], [-11.791, 4.171, -3.931], [-13.756, 2.732, -3.931], [-7.861, 4.171, -3.931], [-9.826, 2.732, -3.931], [-3.93, 4.171, -3.931], [-5.896, 2.732, -3.931], [0.0, 4.171, -3.931], [-1.965, 2.732, -3.931], [-11.791, 0.049, -1.965], [-13.756, 1.39, -1.965], [-7.861, 0.049, -1.965], [-9.826, 1.39, -1.965], [-3.93, 0.049, -1.965], [-5.896, 1.39, -1.965], [0.0, 0.049, -1.965], [-1.965, 1.39, -1.965], [-11.791, 4.171, 0.0], [-13.756, 2.732, 0.0], [-7.861, 4.171, 0.0], [-9.826, 2.732, 0.0], [-3.93, 4.171, 0.0], [-5.896, 2.732, 0.0], [0.0, 4.171, 0.0], [-1.965, 2.732, 0.0], [-11.791, 0.049, 1.965], [-13.756, 1.39, 1.965], [-7.861, 0.049, 1.965], [-9.826, 1.39, 1.965], [-3.93, 0.049, 1.965], [-5.896, 1.39, 1.965], [0.0, 0.049, 1.965], [-1.965, 1.39, 1.965], [-11.791, 4.171, 3.931], [-13.756, 2.732, 3.931], [-7.861, 4.171, 3.931], [-9.826, 2.732, 3.931], [-3.93, 4.171, 3.931], [-5.896, 2.732, 3.931], [0.0, 4.171, 3.931], [-1.965, 2.732, 3.931], [-11.8, 0.036, 5.91], [-13.763, 1.38, 5.88], [-7.885, 0.046, 5.903], [-9.84, 1.39, 5.896], [-3.934, 0.052, 5.891], [-5.91, 1.385, 5.88], [-0.007, 0.04, 5.903], [-1.972, 1.384, 5.882], [-3.932, 4.182, 7.86], [-15.747, 4.146, 7.861], [-11.81, 4.148, 7.879], [-7.9, 4.186, 7.891], [-5.918, 2.788, 7.785], [-1.979, 2.714, 7.843], [-9.852, 2.711, 7.872], [-13.779, 2.714, 7.84], [-5.918, 1.419, 9.715], [-3.947, 5.643, 9.817], [-7.876, 5.626, 9.879], [-11.863, 5.568, 9.862], [-15.748, 5.565, 9.834], [-13.809, 1.343, 9.754], [-1.969, 1.402, 9.816], [-9.884, 1.37, 9.852], [-5.892, 2.767, 11.576], [-3.895, 4.354, 11.881], [-7.957, 4.344, 11.97], [-2.113, 2.585, 11.884], [-15.559, 4.292, 11.942], [-9.826, 2.654, 11.843], [-12.18, 4.193, 11.909], [-13.926, 2.296, 11.937], [-5.849, 0.902, 13.776], [-13.786, 5.783, 13.981], [-5.904, 3.614, 14.113], [-3.234, 0.48, 14.102], [-8.477, 0.421, 14.272], [-11.128, 3.215, 14.252], [-0.625, 3.147, 14.2], [-11.114, 0.454, 13.93], [-0.637, 0.402, 14.812], [-3.292, 3.307, 14.838], [-13.729, 3.057, 14.892], [-8.525, 3.224, 14.976], [-4.743, 1.73, 16.246], [-7.144, 4.74, 16.41], [-12.385, 4.741, 16.33], [-9.972, 1.678, 16.384], [-1.97, 4.619, 16.585], [-15.114, 1.798, 16.627], [-2.04, 1.825, 17.25], [-4.602, 4.554, 17.28], [-7.269, 1.871, 17.311], [-15.058, 4.597, 17.266], [-9.826, 4.566, 17.317], [-12.504, 1.857, 17.323], [-5.936, 3.21, 19.458], [-3.323, 0.441, 19.454], [-11.17, 3.225, 19.473], [-8.556, 0.436, 19.469], [-0.696, 3.196, 19.453], [-13.785, 0.428, 19.472], [-8.553, 3.213, 19.468], [-5.933, 0.438, 19.458], [-13.792, 3.216, 19.466], [-11.166, 0.425, 19.478], [-3.32, 3.203, 19.447], [-0.69, 0.43, 19.446], [-7.242, 4.612, 21.645], [-4.621, 1.817, 21.646], [-12.49, 4.605, 21.653], [-9.866, 1.823, 21.656], [-2.006, 4.599, 21.626], [-15.11, 1.82, 21.642], [-7.245, 1.828, 22.375], [-4.624, 4.603, 22.381], [-12.491, 1.821, 22.385], [-9.867, 4.604, 22.38], [-2.005, 1.818, 22.385], [-15.114, 4.598, 22.384], [-5.938, 3.214, 24.142], [-3.314, 0.428, 24.145], [-11.182, 3.216, 24.145], [-8.561, 0.437, 24.139], [-0.694, 3.206, 24.146], [-13.799, 0.428, 24.148], [-5.942, 0.435, 24.873], [-3.315, 3.208, 24.871], [-11.181, 0.437, 24.887], [-8.562, 3.218, 24.877], [-0.694, 0.421, 24.881], [-13.798, 3.205, 24.89], [-4.618, 1.829, 27.065], [-2.003, 4.592, 27.065], [-9.878, 1.836, 27.066], [-7.244, 4.608, 27.048], [-15.107, 1.797, 27.082], [-12.496, 4.596, 27.075], [-7.245, 1.839, 27.057], [-4.62, 4.614, 27.043], [-12.499, 1.808, 27.077], [-9.871, 4.613, 27.059], [-2.002, 1.815, 27.057], [-15.116, 4.588, 27.071]]}}], "notes_on_the_results": {"notes": ["in 1 of its 4 cells the two crystals have mixed, so the interface isn't abrupt: the barrier there is that of the mixed layer found, and not of the contact's own crystal and face, and the interface energy includes the heat of that reaction, as far as this thin cell and short search let it go", "the search could add or remove atoms at the chemical potentials given, as if from a reservoir, and the interface energy includes what that gained; had the two crystals been their only source, with pure elements left over or the alloy's proportions shifted, the same cells would give 1.23 J/m², or less if those elements reacted in turn"]}, "run_times": ["structure search with the learned potential PET-MAD, 6 runs (163 to 210 atoms): 693 to 1,134 s each on 16 vCPUs (AMD EPYC).", "r²SCAN relaxation in our DFT code, 3 runs (201 to 210 atoms): 312 to 460 s each on 60 vCPUs (Intel Xeon).", "r²SCAN single point in our DFT code (201 atoms): 828 s on 60 vCPUs (Intel Xeon).", "r²SCAN single point in our DFT code, 3 runs (179 to 210 atoms): 156 to 249 s each on 60 vCPUs (AMD EPYC, Intel Xeon).", "r²SCAN relaxation in our DFT code (179 atoms): 192 s on 16 vCPUs (AMD EPYC)."]}